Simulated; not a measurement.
{"formula": "Na2Ru3O8", "space_group": "C2/m", "property": "effective masses", "method": {"name": "r²SCAN without spin–orbit coupling or phonons, as the bare bands' conductivity masses, averaged over each edge's carriers at 300 K", "program": "The DFT code and BoltzTraP2 26.3.1"}, "notes": ["A carrier's mass is the harmonic mean over directions.", "The distance to the next band is the least at one k-point, among the states within 0.1 eV of the edge.", "The moments are held in their order, which a real crystal may have lost at 300 K. Another order, even of nearly the same energy, can halve or double a heavy mass.", "Values are capped at 50 mₑ. A heavier mass is only rough, and the interpolation's noise can make it far too light.", "The remaining notes are on the crystal's structure and ground state.", "r²SCAN can choose the wrong magnetic order, or give one to a crystal that really has none."], "caution": "Some of these results are doubtful; see the notes after them.", "values": {"electron_mass_mₑ": 8.0, "electron_masses_by_direction_mₑ": {"along c": 3.1, "along b": 21, "normal to the bc plane": "over 50"}, "electron_density_of_states_mass_mₑ": 11, "effective_density_of_conduction_states_at_300_K_per_cm3": 9.8e+20, "distance_to_the_next_conduction_band_of_its_spin_eV": 0.0, "hole_mass_mₑ": 2.1, "hole_masses_by_direction_mₑ": {"along b": 0.99, "along c": 2.4, "normal to the bc plane": 30}, "hole_density_of_states_mass_mₑ": 2.6, "effective_density_of_valence_states_at_300_K_per_cm3": 1.1e+20, "distance_to_the_next_valence_band_of_its_spin_eV": 0.17}, "structure": {"cell": {"a": 11.439, "b": 5.949, "c": 5.154, "beta": 110.88}, "sites": [["Na", "4i", 0.272, 0, 0.8328], ["Ru", "2a", 0, 0, 0], ["Ru", "4h", 0, 0.2724, 0.5], ["O", "4i", 0.0926, 0, 0.4031], ["O", "4i", 0.3864, 0, 0.5385], ["O", "8j", 0.0952, 0.2272, 0.8887]], "relaxed_in": "r²SCAN", "starting_structure": "a calculated one from the Alexandria database"}, "ground_state": {"method": "r²SCAN", "program": "dft", "energy_above_hull_meV_per_atom": 55, "magnetic_order": "antiferromagnetic", "kind_of_order_is_decided_in_this_method": false}, "notes_on_the_results": {"notes": ["Electrons: 3.09 mₑ along c, 20.8 along b and 630 normal to the bc plane, with a harmonic mean of 8.03. Their density-of-states mass, with all bands and valleys, is 11.5 mₑ. At the edge's own wavevector, the next band of its spin lies 0.25 eV higher. Among the states within 0.1 eV of the edge, that vertical distance falls to zero.", "The gap of these bands, 0.37 eV, is well under HSE06's, 1.53, but HSE06 can overstate the gaps of such compounds, so either may be the nearer.", "The real crystal may be a metal, without these band edges.", "The magnetic cell is twice as large as the crystal's primitive cell. That folds the bands, so the next band can be the same one, brought from another wavevector.", "The remaining notes are on the crystal's structure and ground state.", "The magnetic order is undecided, since the lowest states are too close to rank with confidence.", "Without a U, the gap in r²SCAN of a compound with moments on an open d shell can be several times too narrow.", "The ground state leaves out spin–orbit coupling, which is strong on Ru, and can change or remove the moments, and with them the order and any gap."], "on_the_method": {"known_error": "We have no test on magnets or on bands as narrow as its electrons', whose masses depend strongly on the functional, and whose real carriers often hop as small polarons."}}, "run_times": {"this_property": ["r²SCAN single point with band energies, 5 runs (26 atoms, 120 k-points, spin-polarised): from 51 s (bands at 53 k-points) to 1.9 min (bands at 320 k-points) on 16 vCPUs (Intel Xeon), summing to 6.8 min.", "BoltzTraP2, band interpolation and Boltzmann transport (26 atoms, 14 bands, 556 irreducible k-points): 8 s on 4 vCPUs (Intel Xeon).", "Together these used 1.8 vCPU-hours."]}}